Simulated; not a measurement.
{"formula": "FeU2Se5", "space_group": "C2/c", "property": "refractive index and optical absorption", "method": {"name": "r²SCAN by independent particles, moved to HSE06's gap, without excitons, local fields, phonons or spin–orbit coupling", "program": "dft", "known_error": "We have no test on magnets, and in our tests on 54 other crystals with direct gaps over 1.2 eV, it missed the refractive index measured below the gap by 3% on average."}, "notes": ["Spin–orbit coupling, which is left out, splits a partly filled f shell, and may change the gap and this spectrum markedly.", "HSE06 can open a false gap in a magnetic chalcogenide, pnictide or intermetallic compound of V, Cr, Fe, Co or Ni that is really a metal, or make a real gap far too wide: in one of our tests three times the measured one.", "The onsets share the error of HSE06's gap. We have no test on such magnets, and in our tests on four magnetic dioxides of actinides HSE06 missed the measured gap by 0.3 eV on average.", "The remaining notes are on the crystal's structure and ground state.", "A partly filled 5f shell has several states in r²SCAN, and a calculation can end in one that is up to 0.1 eV per atom above the lowest, with another gap and another ranking of the magnetic orders.", "The ground state's moments on uranium are the spins alone, without the orbital moments that spin–orbit coupling brings. The real moments on uranium, and their order, may be quite different, or they may vanish.", "r²SCAN puts the filled 5f levels of uranium too high and the empty ones too low, so the real gap may be much wider than r²SCAN's.", "r²SCAN can choose the wrong magnetic order, or give one to a crystal that really has none."], "caution": "Some of these results are doubtful; see the notes after them.", "values": {"refractive_index_at_long_wavelengths": 3.51, "electronic_permittivity": 12.3, "refractive_index_at_589_nm": 3.3, "refractive_index_at_589_nm_by_polarisation": {"at 30° from c": 2.86, "along b": 3.39, "at 22° from a": 3.71}, "birefringence_at_long_wavelengths": 0.497, "birefringence_at_589_nm": 0.855, "abbe_number": null, "onset_of_direct_absorption_at_1_per_μm_eV": 1.26, "onset_above_band_gap_eV": 0.1, "onset_of_direct_absorption_at_10_per_μm_eV": 1.41, "direct_absorption_at_589_nm_per_μm": 22, "efficiency_of_an_ideal_solar_cell_0.5_μm_thick_by_direct_absorption_percent": 30.0}, "structure": {"cell": {"a": 15.507, "b": 6.704, "c": 7.316, "beta": 98.13}, "sites": [["Fe", "4c", 0.25, 0.25, 0], ["U", "8f", 0.1062, 0.2178, 0.5876], ["Se", "4e", 0, 0.0785, 0.25], ["Se", "8f", 0.0914, 0.3833, 0.9321], ["Se", "8f", 0.2191, 0.0784, 0.3136]], "relaxed_in": "r²SCAN", "starting_structure": "a calculated one from the Materials Project"}, "ground_state": {"method": "r²SCAN", "program": "dft", "energy_above_hull_meV_per_atom": 12, "magnetic_order": "antiferromagnetic"}, "notes_on_the_results": {"notes": ["Every transition is moved up by 0.74 eV, which makes the least direct gap 1.23 eV, as in HSE06. The band gap in HSE06 is 1.17 eV, and without phonons nothing is absorbed between the two.", "The transition across r²SCAN's least direct gap, at Γ, is weak: its Kane energy 2|p|²/m is 0.07 eV, as a mean over polarisations. The first transition at that point whose mean Kane energy is 1 eV or more lies 2.78 eV higher.", "Some polarisation reaches 1 per μm at 1.24 eV, and at 1.40 eV all of them do, a spread of 0.16 eV. The first polarisation lies nearly perpendicular to the ab plane and the last along b, 90° apart.", "Up to 8 eV, the mean ε₂, smoothed by 0.1 eV, has peaks of 9.8 at 1.8 eV, 11 at 2.7 eV and 8.7 at 7.0 eV.", "Light of 589 nm lies above the direct gap, so the index there is the real part of a complex one, which we haven't tested and which can change fast with the wavelength. The mean index rises by 0.1471 from 656 to 486 nm, for an Abbe number of 15.7, which doesn't count, since the crystal absorbs at or near those wavelengths.", "Sunlight (AM1.5G) offers 41.5 mA/cm² above the band gap of 1.17 eV, of which a film 500 nm thick on a mirror, with no reflection at its front, absorbs 37.3 by direct transitions. With only the radiative loss of a perfect absorber with that gap, a film's efficiency would be 30.0%. That is as uncertain as the absorption near the edge.", "The shift exceeds the gap that it corrects, so the strength of the absorption near the edge is uncertain. Where that absorption is strong, the index is uncertain too, even at long wavelengths. In a magnet one shift for all transitions is crude, and those within an ion's own shell, which colour many such crystals, are missing. With uranium, spin–orbit coupling could lower the edge by anything from almost nothing to about 1.2 eV, and no value from this spectrum is corrected for that. If p, d or f levels of uranium form a band edge, spin–orbit coupling mixes them, which can brighten a weak or forbidden transition, though not one that parity forbids, and can shrink the spread between polarisations. r²SCAN misplaces the f levels of uranium, so the transitions from or to them are unreliable."]}, "run_times": {"this_property": ["HSE06 single point with band energies, 2 runs (16 atoms, 3×3×3 k-mesh, spin-polarised): 30 min (bands at 8 k-points) and 34 min (bands at 13 k-points) on 16 vCPUs (AMD EPYC).", "PBEsol+U single point, 2 runs (16 atoms, 6 k-points, spin-polarised): 24 s to 6.2 min each on 4 vCPUs (AMD EPYC).", "PBEsol+U search for the lowest filling of the orbitals (16 atoms, 6 k-points, spin-polarised, light settings): 2.3 min on 4 vCPUs (AMD EPYC).", "r²SCAN single point with independent-particle optics, 2 runs (16 atoms, 120 k-points, spin-polarised): 4.7 min (1 k-point for the optics, 79 empty bands) and 65 min (128 empty bands, k·p interpolation between the k-points) on 16 vCPUs (AMD EPYC).", "Together these used 36 vCPU-hours."]}}